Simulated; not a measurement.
{"title": "Diffusion of N through NbSi₂, as an interstitial", "series": ["Light impurities in NbSi₂, between the sites", "N in silicides, between the sites"], "method": "Plane-wave PAW DFT in VASP 6.6.1, in a neutral periodic cell of the ideal crystal, of fixed size, with no spin–orbit coupling. The supercells have no spin, though PBEsol tested the guest's main structures for a moment. The learned potentials PET-OMat-S 1.0 and PET-MAD-S 1.6 proposed structures and shaped the optimiser's steps, and give none of the values. r²SCAN relaxed them with quicker settings: a coarse 2×2×2 k-mesh, a smearing of 0.2 eV, a cutoff of 400 eV, and softer PAW datasets, some with fewer semicore shells. Those also gave the guest's force constants, by central differences with the host held still. Its final energies are single points at 500 eV, with the recommended or harder datasets, on a 5×4×4 mesh in the coarse mesh's density (Harris's energy), extrapolated from a smearing of 0.1 eV to none. For those each structure was given any symmetry that it had within 0.1 Å, and stretched to those datasets' lattice, which was relaxed at 800 eV. r²SCAN+rVV10, PBEsol and RPBE gave single points at those structures on the coarse mesh, stretched to each one's own lattice (for r²SCAN+rVV10 only to first order, by the pressure), and take r²SCAN's correction for the mesh and its force constants. Each relaxed its own gases and elements.", "search": "Between them the potentials found 16 forms and tried 133 paths. r²SCAN's runs on those that could matter numbered 30 for single points, 7 for relaxations and 12 for searches for saddles. Each new saddle that converged was followed down to its ends. Twenty random cases were searched again, harder and from another seed but with the same potentials. They gave no path that was over 0.02 eV (1%) lower. The guest may push out a host atom that stays near, but the crystal has no other defect. In a real film, grain boundaries are often much faster than the lattice.", "definitions": "A migration barrier is the highest saddle of the lowest path found on which the guest can travel without end in those directions, over its lowest form. Directions are on the conventional cell's three axes. The diffusivity is a lone interstitial's, from harmonic transition-state theory for each hop found, summed over the crystal's network of them. It counts only the guest's own vibrations, and leaves out the host's, tunnelling, recrossing, expansion, melting and changes of phase. The theory fails where a barrier is under a few kT, and an error of 0.1 eV is 0.75 decades at 400 °C. The activation energy and D₀ are those of the tangent to ln D against 1/kT. The permeability is the interstitials' steady flux times a film's thickness, with 1 bar of each named gas on one side and no guest on the other. It assumes a dilute solution, surfaces in equilibrium with the gases, and that no compound of the guest forms, so under a reactive gas it's only a coefficient, to be scaled down to the guest's real activity. A relaxation volume is the defect's swelling of the crystal at a fixed shape: the rise in the cell's pressure times its volume, over the bulk modulus for an even scaling of the perfect crystal. A free crystal's can differ much where the crystal is anisotropic or its atoms shift under pressure, and a small one even in sign. The strain energy is roughly what the even swelling would release, and hasn't been taken off.", "known_errors": "The main method was set against measurements of B, C, N or O in compounds: 1 of its activation energies was off by 8% (0.17 eV too high). That had too few cases for a verdict. Any other quantity here is unchecked. In tests, a still finer mesh moved barriers by up to 0.04 eV (3%) in eight cases, harder datasets at 600 eV by up to 0.01 eV (1%) in six, and a self-consistent density by as much in five. The fine mesh's own correction can be 0.2 eV (about 10%), so the path that the coarse one chose may not be quite the lowest. The cell's size wasn't tested. Relaxation volumes come from the coarse mesh, and were up to 12% off for five interstitials, and probably about 20% for copper's vacancy, though one doubtful test gave 50%. A hop that seemed to lie well under the highest had only one single point, which can miss its top.", "host": {"name": "NbSi₂", "structure": "CrSi₂ type", "space_group": "P6_222 (180)", "r²SCAN lattice constants, Å": [4.794, 4.794, 6.579], "r²SCAN bulk modulus, under a uniform stretch with no relaxation, GPa": 185, "supercell": "162 sites, about 13 Å or more from their images", "formation energy, eV per atom": {"r²SCAN": -0.53, "r²SCAN+rVV10": -0.56, "PBEsol": -0.66, "RPBE": -0.53}, "r²SCAN mean Bader charges, e": {"Nb": 0.88, "Si": -0.44}}, "traps": "In r²SCAN, the Nb vacancy binds this guest by 1.02 eV. In r²SCAN, the Si vacancy binds this guest by 1.20 eV. Such traps lower the effective diffusivity, but not the steady permeation by interstitials.", "values": {"migration barrier within the (0 0 1) plane, eV": {"static": {"r²SCAN": 1.18, "r²SCAN+rVV10": 1.18, "PBEsol": 0.93, "RPBE": 0.91}, "with zero-point energies": {"r²SCAN": 1.14, "r²SCAN+rVV10": 1.13, "PBEsol": 0.89, "RPBE": 0.87}}, "migration barrier in all three dimensions, eV": {"static": {"r²SCAN": 1.29, "r²SCAN+rVV10": 1.27, "PBEsol": 1.09, "RPBE": 1.09}, "with zero-point energies": {"r²SCAN": 1.24, "r²SCAN+rVV10": 1.22, "PBEsol": 1.04, "RPBE": 1.04}}, "agreement": "r²SCAN, r²SCAN+rVV10, PBEsol and RPBE put the lowest static barrier from 0.91 to 1.18 eV, a spread of 23% of r²SCAN's value.", "diffusivity in the fastest direction": {"direction, in r²SCAN at 400 °C": "within the (0 0 1) plane", "log₁₀ D, with D in m²/s": {"100 °C": {"r²SCAN": -21.9, "r²SCAN+rVV10": -21.8, "PBEsol": -18.5, "RPBE": -18.2}, "400 °C": {"r²SCAN": -14.8, "r²SCAN+rVV10": -14.8, "PBEsol": -13.0, "RPBE": -12.9}, "800 °C": {"r²SCAN": -11.5, "r²SCAN+rVV10": -11.4, "PBEsol": -10.4, "RPBE": -10.3}}, "activation energy at 400 °C, eV": {"r²SCAN": 1.19, "r²SCAN+rVV10": 1.18, "PBEsol": 0.92, "RPBE": 0.9}, "log₁₀ D₀ at 400 °C, with D₀ in m²/s": {"r²SCAN": -5.9, "r²SCAN+rVV10": -5.9, "PBEsol": -6.1, "RPBE": -6.1}}, "diffusivity in the slowest direction": {"direction, in r²SCAN at 400 °C": "along [0 0 1]", "log₁₀ D, with D in m²/s": {"100 °C": {"r²SCAN": -22.8, "r²SCAN+rVV10": -22.6, "PBEsol": -20.2, "RPBE": -20.1}, "400 °C": {"r²SCAN": -15.2, "r²SCAN+rVV10": -15.1, "PBEsol": -13.7, "RPBE": -13.6}, "800 °C": {"r²SCAN": -11.7, "r²SCAN+rVV10": -11.7, "PBEsol": -10.7, "RPBE": -10.7}}, "activation energy at 400 °C, eV": {"r²SCAN": 1.26, "r²SCAN+rVV10": 1.24, "PBEsol": 1.07, "RPBE": 1.07}, "log₁₀ D₀ at 400 °C, with D₀ in m²/s": {"r²SCAN": -5.8, "r²SCAN+rVV10": -5.8, "PBEsol": -5.7, "RPBE": -5.6}}, "log₁₀ of the permeability in the fastest direction, in atoms m⁻¹ s⁻¹": {"under N₂": {"100 °C": {"r²SCAN": -18.0, "r²SCAN+rVV10": -16.7, "PBEsol": -13.7, "RPBE": -20.5}, "400 °C": {"r²SCAN": -1.9, "r²SCAN+rVV10": -1.2, "PBEsol": 0.4, "RPBE": -3.4}, "800 °C": {"r²SCAN": 5.6, "r²SCAN+rVV10": 6.1, "PBEsol": 7.0, "RPBE": 4.6}}, "under NH₃ and H₂": {"100 °C": {"r²SCAN": -21.2, "r²SCAN+rVV10": -20.0, "PBEsol": -20.2, "RPBE": -21.6}, "400 °C": {"r²SCAN": -1.2, "r²SCAN+rVV10": -0.5, "PBEsol": -0.7, "RPBE": -1.4}, "800 °C": {"r²SCAN": 8.4, "r²SCAN+rVV10": 8.8, "PBEsol": 8.6, "RPBE": 8.1}}}}, "the lowest form, in r²SCAN": {"form": "The guest lies 1.47 Å from the nearest site, which is one of Si.", "guest's nearest atoms' distances, Å": {"Si": [1.72, 1.72], "Nb": [2.04]}, "guest's Bader charge, e": -2.15, "guest's Bader volume, Å³": 11.1, "quanta of the guest's vibrations, meV": [49, 86, 100], "relaxation volume, Å³": 9.8, "strain energy of the fixed cell, eV": 0.02, "atoms around the guest (x y z from it, Å)": "Si -0.21 -1.61 0.59; Si 0.21 1.61 0.59; Nb 0.00 0.00 -2.04; Nb -2.34 -0.01 0.38; Nb 2.34 0.01 0.38; Si -1.26 -0.75 2.66; Si 1.26 0.75 2.66; Si 0.08 2.74 -1.85; Si -0.08 -2.74 -1.85; Si -2.33 -1.44 -1.85; Si 2.33 1.44 -1.85; Si 2.47 -1.43 -1.85; Si -2.47 1.43 -1.85"}, "the highest saddle for travel within the (0 0 1) plane, in r²SCAN": {"on a hop in which": "the guest moves 1.77 Å", "form": "The guest lies 1.24 Å from the nearest site, which is one of Si.", "guest's nearest atoms' distances, Å": {"Si": [1.68], "Nb": [1.99, 2.07]}, "guest's Bader charge, e": -1.81, "guest's Bader volume, Å³": 10.5, "quanta of the guest's vibrations across the path, meV": [59, 87], "relaxation volume, Å³": 10.9, "strain energy of the fixed cell, eV": 0.03, "atoms around the guest (x y z from it, Å)": "Si -1.07 -0.69 1.10; Nb -0.80 1.09 -1.47; Nb 1.65 0.99 0.76; Si 1.79 -0.52 -1.44; Si -0.82 -1.85 -1.46; Si 1.72 -1.82 0.87; Si -0.75 2.50 0.79; Si 1.58 2.45 -1.43; Nb 0.46 -1.15 3.09; Nb -0.78 -3.22 0.80; Si -3.09 -0.45 -1.39; Nb -3.18 0.98 0.81; Si 0.43 1.70 2.98"}, "the highest saddle for travel in all three dimensions, in r²SCAN": {"on a hop in which": "the guest moves 1.58 Å", "form": "The guest lies 1.54 Å from the nearest site, which is one of Si.", "guest's nearest atoms' distances, Å": {"Si": [1.8, 1.89, 2.15], "Nb": [2.0]}, "guest's Bader charge, e": -2.05, "guest's Bader volume, Å³": 11.1, "quanta of the guest's vibrations across the path, meV": [51, 88], "relaxation volume, Å³": 8.5, "strain energy of the fixed cell, eV": 0.02, "atoms around the guest (x y z from it, Å)": "Si -1.72 -0.32 0.41; Si 0.91 -1.60 0.42; Nb 1.14 1.57 0.47; Si 1.08 -0.11 -1.85; Nb -1.35 1.30 -1.70; Nb -0.22 -0.72 2.61; Si -1.53 -1.54 -1.84; Si -1.33 2.81 0.46; Nb -1.49 -2.90 0.43; Si 3.37 -0.08 0.44; Si -0.21 2.13 2.65; Si 0.94 2.83 -1.79; Si 2.20 0.59 2.64"}, "path": {"about": "These hops can be repeated without end, with any steps between forms that differ by under 0.35 Å, which are taken to have no barrier and aren't listed. Energies here are r²SCAN's with the quicker settings, which can be 0.1 eV or more off, over form A, which is the lowest. A form with no energy wasn't fully relaxed in DFT, and its shape may be a learned potential's.", "forms": {"A": {"energy, eV": 0.0, "form": "The guest lies 1.47 Å from the nearest site, which is one of Si.", "guest's nearest atoms' distances, Å": {"Si": [1.72, 1.72], "Nb": [2.04]}}, "B": {"energy, eV": 0.91, "form": "The guest lies 1.53 Å from the nearest site, which is one of Si.", "guest's nearest atoms' distances, Å": {"Si": [1.77, 1.92, 1.93], "Nb": [2.04]}}, "C": {"energy, eV": 0.91, "form": "The guest lies 1.33 Å from the nearest site, which is one of Si.", "guest's nearest atoms' distances, Å": {"Si": [1.72, 1.84], "Nb": [2.03]}}, "D": {"energy, eV": 0.55, "form": "The guest lies 1.28 Å from the nearest site, which is one of Si.", "guest's nearest atoms' distances, Å": {"Si": [1.68, 1.68]}}}, "hops": [{"from": "A", "to": "B", "in which": "the guest moves 1.77 Å", "top, eV": 1.25}, {"from": "C", "to": "D", "in which": "the guest moves 0.92 Å", "top, eV": 0.99}, {"from": "D", "to": "C", "in which": "the guest moves 0.92 Å", "top, eV": 0.99}, {"from": "B", "to": "A", "in which": "the guest moves 1.77 Å", "top, eV": 1.25}]}, "run_times": ["a perfect crystal, relaxed in r²SCAN in VASP, 4 runs (1 to 9 atoms): 56 to 686 s each on 32 vCPUs (AMD EPYC, Intel Xeon).", "a perfect crystal, relaxed in PBEsol in VASP, 3 runs (1 to 9 atoms): 35 to 513 s each on 32 vCPUs (AMD EPYC).", "a perfect crystal, relaxed in RPBE in VASP, 3 runs (1 to 9 atoms): 33 to 371 s each on 32 vCPUs (AMD EPYC, Intel Xeon).", "a perfect crystal, relaxed in r²SCAN+rVV10 in VASP, 3 runs (1 to 9 atoms): 77 to 641 s each on 32 vCPUs (AMD EPYC).", "a reference gas, relaxed in r²SCAN in VASP, with its vibrations, 3 runs (2 to 4 atoms): 197 to 542 s each on 16 vCPUs (AMD EPYC).", "a reference gas, relaxed in PBEsol in VASP, with its vibrations, 3 runs (2 to 4 atoms): 131 to 211 s each on 16 vCPUs (AMD EPYC).", "a reference gas, relaxed in RPBE in VASP, with its vibrations, 3 runs (2 to 4 atoms): 90 to 210 s each on 16 vCPUs (AMD EPYC).", "a reference gas, relaxed in r²SCAN+rVV10 in VASP, with its vibrations, 3 runs (2 to 4 atoms): 550 to 1,448 s each on 16 vCPUs (AMD EPYC).", "single points in r²SCAN and r²SCAN+rVV10 in VASP, with Bader charges by critic2, and r²SCAN's levels on the fine mesh, 8 runs (162 to 163 atoms): 4,396 to 17,468 s each on 32 vCPUs (AMD EPYC, Intel Xeon).", "a PBEsol single point in VASP, on the coarse mesh, 8 runs (162 to 163 atoms): 1,002 to 2,063 s each on 16 vCPUs (AMD EPYC, Intel Xeon).", "a RPBE single point in VASP, on the coarse mesh, 8 runs (162 to 163 atoms): 1,215 to 2,052 s each on 16 vCPUs (AMD EPYC, Intel Xeon).", "a search for forms and paths with the learned potential PET-OMat-S 1.0, which only proposes structures (163 atoms): 1,967 s on 8 vCPUs (AMD EPYC).", "a search for forms and paths with the learned potential PET-MAD-S 1.6, which only proposes structures (163 atoms): 3,587 s on 8 vCPUs (AMD EPYC).", "the choice of the next runs, with any further paths from the learned potential PET-OMat-S 1.0, 9 runs: 2 to 211 s each on 4 vCPUs (AMD EPYC, Intel Xeon).", "a r²SCAN single point in VASP, to screen a proposed structure, 30 runs (163 atoms): 998 to 2,925 s each on 16 vCPUs (AMD EPYC, Intel Xeon).", "a r²SCAN relaxation in VASP, with the guest's force constants, 7 runs (163 atoms): 4,193 to 11,157 s each on 32 vCPUs (AMD EPYC, Intel Xeon).", "a r²SCAN search for a saddle in VASP, with the guest's force constants and a descent to its ends, 10 runs (163 atoms): 7,193 to 19,748 s each on 32 vCPUs (AMD EPYC, Intel Xeon).", "a r²SCAN search for a saddle in VASP, from an elastic band, with the guest's force constants and a descent to its ends, 2 runs (163 atoms): 30,019 to 49,635 s each on 32 vCPUs (AMD EPYC, Intel Xeon).", "PBEsol single points in VASP, with and without spin, 2 runs (163 atoms): 2,957 to 3,161 s each on 16 vCPUs (AMD EPYC)."]}